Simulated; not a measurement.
{"formula": "CoNi2AuN", "space_group": "P4/mmm", "property": "optical response and colour of a metal", "method": {"name": "r²SCAN", "program": "dft", "known_error": "In our tests on 21 metals, its reflectance near 633 nm missed the measured one by 4 percentage points in the median, but by 19 to 28 in copper, TiN and AuAl₂, and in an earlier test by 38 in VN."}, "notes": ["The spectrum is that of independent particles, without local fields or spin–orbit coupling. The free electrons' damping isn't calculated, but taken as 0.1 eV. The transitions between bands are smeared by 0.1 eV, and their lifetimes, which would smooth peaks and dips, are left out.", "A reflectance is a flat surface's at normal incidence, and the colour is that of its mirror reflection in daylight. They and ε are means over polarisations. The film is free-standing and has that mean ε, and the sunlight is AM1.5G. The sphere is far smaller than the wavelength, and a value for a range is a mean over photon energy. The dip is the lowest clear local minimum from 390 to 750 nm, and its place is only rough.", "r²SCAN puts the filled d bands of Au too high, so any transitions from them begin too low, in a true metal by some tenths of an eV. These are the figures of the magnetic order that is given, and can change much with that order. The plasma energy and colour can be far off if the moments are false.", "The lowest plasmon is taken as the first energy at which ε₁ rises through zero with an ε₂ under 2, or under 5 if that zero is sharp.", "The remaining notes are on the crystal's structure and ground state.", "r²SCAN can give a metal moments that are too large, or that the real one lacks, and can choose the wrong order."], "values": {"unscreened_plasma_energy_of_free_electrons_eV": 3.55, "least_unscreened_plasma_energy_over_polarisations_eV": 3.13, "polarisation_of_plasmon_and_onset": "across c", "lowest_plasmon_eV": null, "interband_onset_eV": null, "reflectance_percent": {"450 nm": 38, "550 nm": 47, "633 nm": 49, "650 nm": 49}, "permittivity_at_633_nm": {"ε1": 1.7, "ε2": 17}, "dip_in_reflectance": {"wavelength_nm": 460, "reflectance_percent": 38}, "interband_ε2": {"0.5 eV": 50, "0.75 eV": 30, "1 eV": 28, "1.25 eV": 22, "1.5 eV": 17, "2 eV": 16, "3 eV": 13, "5 eV": 10}, "colour_CIELAB": {"L*": 74, "a*": 0, "b*": 8, "C*": 8}, "sunlight_absorbed_by_an_opaque_piece_percent": 48, "daylight_through_a_10_nm_film_percent": 31, "width_of_hyperbolic_range_eV": 0.0, "absorption_of_a_small_sphere_in_water_um2_per_um3": {"400 to 700 nm": 16, "700 to 1350 nm": 6.5}, "mean_interband_ε2_from_800_to_2500_nm": 27}, "structure": {"cell": {"a": 3.853, "c": 3.751}, "sites": [["Co", "1a", 0, 0, 0], ["Ni", "2e", 0, 0.5, 0.5], ["Au", "1c", 0.5, 0.5, 0], ["N", "1b", 0, 0, 0.5]], "relaxed_in": "r²SCAN", "starting_structure": "a calculated one from the Alexandria database"}, "ground_state": {"method": "r²SCAN", "program": "dft", "energy_above_hull_meV_per_atom": 10, "magnetic_order": "ferromagnetic"}, "notes_on_the_results": {"notes": ["The free electrons' plasma energy is 3.55 eV (3.7 across c and 3.1 along c). The plasmon is given for light polarised across c, where the crystal conducts best. That polarisation's ε₁ first rises through zero at 1.37 eV, but with an ε₂ of 20 that is too damped to count as a plasmon. That polarisation has no plasmon up to 24 eV.", "For light polarised across c, the ε₂ of the transitions between bands is already over 1 at 0.3 eV, the lowest energy that is looked at, so no onset is given.", "At 633 nm, depending on the polarisation, it reflects 51% across c and 45% along c, a contrast of 6 points.", "The absorption of a small sphere of it in water has no strong, clear peak between 0.5 and 5 eV, but rises to 50 μm² per μm³ by 5 eV. The sphere's plasmon needs ε₁ near −3.5 and a small ε₂.", "From 0.60 eV to 1.10 eV, ε₁ is negative for one polarisation and positive for another, and that is the widest of several such stretches. But to count as hyperbolic it has to be larger in size than ε₂ in both, and no such range is 0.05 eV wide. Within that stretch it comes nearest at 0.92 eV, where ε is −2.2 + 27i across c and 2.4 + 33i along c."]}, "run_times": {"this_property": ["r²SCAN single point with independent-particle optics (5 atoms, 1,792 k-points, 448-point k-mesh for the optics, 75 bands, k·p interpolation between the k-points, spin-polarised): 90 s on 4 vCPUs (AMD EPYC)."]}}